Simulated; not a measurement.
{"formula": "LuSeI", "space_group": "Pmmn", "property": "band gap", "method": {"name": "HSE06, without phonons or spin–orbit coupling, but for the values that name the coupling", "program": "dft", "known_error": "In our tests on 150 semiconductors to which it gave 1 to 4 eV, HSE06 missed the measured gap by 0.3 eV on average, and was up to about 1 eV too narrow in ionic ones."}, "notes": ["The change that spin–orbit coupling makes to the gap is from HSE06 made self-consistent with it.", "In our tests on 16 gaps under 4 eV, HSE06 with the coupling was 0.2 eV narrower than measured on average, and it can be 1 eV narrower in an ionic crystal."], "values": {"band_gap_eV": 2.97, "gap_type": "direct", "valence_top_at": "Γ", "conduction_bottom_at": "Γ", "least_direct_gap_eV": 2.97, "band_gap_with_spin_orbit_eV": 2.73, "least_direct_gap_with_spin_orbit_eV": 2.73}, "structure": {"origin_choice": 2, "cell": {"a": 4.11, "b": 5.523, "c": 8.805}, "sites": [["Lu", "2a", 0.25, 0.25, 0.1227], ["Se", "2b", 0.25, 0.75, 0.0932], ["I", "2b", 0.25, 0.75, 0.6341]], "relaxed_in": "r²SCAN+rVV10", "starting_structure": "a calculated one, made by putting other elements into a structure from the Materials Project or the Crystallography Open Database and relaxing it with the learned potential PET-OMat"}, "ground_state": {"method": "r²SCAN+rVV10", "program": "dft", "energy_above_hull_meV_per_atom": 0, "band_gap_eV": 2.46, "band_gap_with_spin_orbit_eV": 2.24, "magnetic_order": "none"}, "run_times": {"this_property": ["HSE06 single point with band energies (6 atoms, 64 k-points, bands at 2 k-points): 13 s on 16 vCPUs (AMD EPYC).", "HSE06 single point (6 atoms, 16 k-points): 5 s on 16 vCPUs (AMD EPYC).", "HSE06+SOC single point (6 atoms, 16 k-points): 45 s on 16 vCPUs (Intel Xeon).", "Together these used 17 vCPU-minutes."]}}